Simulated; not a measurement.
{"formula": "C9H10BrIO", "space_group": "P-1", "property": "orbital make-up of the electronic states", "method": {"name": "r²SCAN+rVV10, with Löwdin's projections of the states", "program": "our DFT code", "known_error": "In our tests on 61 crystals, our DFT code and VASP agreed within 0.05 eV on a centre and 1 point on a share nine times in ten, but another choice of orbitals often changes a share by 10 to 60% of itself, and typically moves a centre by 0.1 eV, or by 0.3 for an early metal's d and 0.7 for a metal's p."}, "notes": ["Our DFT code projects the states on free atoms' orbitals, made orthogonal by Löwdin's method, and our own script averages over energy, so counts and shares are approximate.", "A shell's centre is the mean energy of the middle 80% of its filled states, over all its element's atoms, and its marks are the means around their 10% and 90% points. Its count includes its share of the bonds, so a formally empty shell has one too.", "What a shell has below the lowest energy that is counted, as in the 2s bands of N, O and F, is left out, so its count can be short.", "Energies are from the valence-band top, and states are counted down to −12 eV. A shell may have gaps between its marks, so its centre is a mean and needn't be a level. Weight in a distant band can pull a mark far out, and the centre too.", "The shares of the highest filled and the lowest empty state are means over any states that are degenerate with them. Those within 0.3 eV can differ, since a flatter band nearby can outweigh that state.", "The rest of the states lies in shells that aren't named, such as most elements' outer s, or in no orbital, as between the atoms.", "These states are calculated without spin–orbit coupling, which would split Br 4p and I 5p.", "The remaining notes are on the crystal's structure and ground state.", "In a crystal of molecules, the gap in r²SCAN+rVV10 was typically 35 to 45% narrower than by G₀W₀ in our tests."], "structure": {"cell": {"a": 7.931, "b": 8.353, "c": 8.993, "alpha": 106.12, "beta": 90.26, "gamma": 116.7}, "sites": [["C", "2i", 0.0102, 0.3094, 0.3586], ["C", "2i", -0.0077, 0.6365, 0.7741], ["C", "2i", 0.1044, 0.3192, 0.1054], ["C", "2i", 0.1092, 0.212, 0.3731], ["C", "2i", 0.2002, 0.2211, 0.1234], ["C", "2i", 0.2079, 0.1669, 0.2547], ["C", "2i", 0.2411, 0.9151, 0.3379], ["C", "2i", 0.3323, 0.0749, 0.2669], ["C", "2i", 0.473, 0.7753, 0.638], ["H", "2i", 0.0666, 0.658, 0.5483], ["H", "2i", 0.0714, 0.5621, 0.7857], ["H", "2i", 0.1042, 0.3596, 0.0009], ["H", "2i", 0.1122, 0.1728, 0.4779], ["H", "2i", 0.0973, 0.8136, 0.2764], ["H", "2i", 0.234, 0.9715, 0.4615], ["H", "2i", 0.3286, 0.8434, 0.3299], ["H", "2i", 0.3843, 0.8426, 0.6306], ["H", "2i", 0.4019, 0.666, 0.6935], ["H", "2i", 0.5116, 0.2919, 0.4804], ["O", "2i", 0.354, -0.0097, 0.1111], ["I", "2i", 0.3634, 0.1422, 0.9615], ["Br", "2i", 0.3275, 0.3337, 0.7754]], "relaxed_in": "r²SCAN+rVV10", "starting_structure": "a measured one from the Crystallography Open Database"}, "values": {"filled_shells": {"C 2p": {"electrons_per_atom": 2.9, "centre_eV": -4.62, "lower_mark_eV": -8.8, "upper_mark_eV": -1.2}, "H 1s": {"electrons_per_atom": 0.7, "centre_eV": -5.0, "lower_mark_eV": -8.8, "upper_mark_eV": -3.1}, "O 2p": {"electrons_per_atom": 4.6, "centre_eV": -3.3, "lower_mark_eV": -7.4, "upper_mark_eV": -0.7}, "I 5p": {"electrons_per_atom": 3.9, "centre_eV": -3.39, "lower_mark_eV": -6.7, "upper_mark_eV": -0.3}, "Br 4p": {"electrons_per_atom": 5.4, "centre_eV": -1.43, "lower_mark_eV": -3.4, "upper_mark_eV": -0.7}}, "shares_within_0.3_eV_of_the_valence_band_top_percent": {"I 5p": 34, "C 2p": 25, "O 2p": 19, "Br 4p": 19, "H 1s": 1, "the rest": 2}, "shares_within_0.3_eV_of_the_conduction_band_bottom_percent": {"I 5p": 46, "Br 4p": 20, "C 2p": 11, "O 2p": 10, "H 1s": 2, "the rest": 11}, "shares_of_the_highest_filled_state_percent": {"I 5p": 35, "C 2p": 23, "O 2p": 20, "Br 4p": 20, "the rest": 2}, "shares_of_the_lowest_empty_state_percent": {"I 5p": 46, "Br 4p": 20, "O 2p": 10, "C 2p": 10, "H 1s": 2, "the rest": 12}}, "ground_state": {"method": "r²SCAN+rVV10", "program": "our DFT code", "energy_above_hull_meV_per_atom": 214, "magnetic_order": "none"}, "run_times": {"this_property": ["Our DFT code, r²SCAN+rVV10 single point with density of states (44 atoms, 48 k-points, 448-point k-mesh for the density of states): 1.7 min on 16 vCPUs (AMD EPYC)."]}}